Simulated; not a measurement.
{"formula": "Li2CuSb", "space_group": "F-43m", "property": "lattice thermal conductivity", "of": {"temperature_K": 300}, "method": {"name": "the phonons' Boltzmann equation with three-phonon, four-phonon and isotope scattering, and wave-like tunnelling between branches, on forces from r²SCAN", "program": "The DFT code, phono3py 4.13 and FourPhonon 1.3, with our own scripts for the force constants", "known_error": "In our test of r²SCAN near 300 K on 44 crystals that are bonded in three dimensions, it lay typically 13% above single crystals' measured values and 50% above polycrystals', and one in ten was off by a factor of 2."}, "notes": ["The crystal is taken as perfectly ordered, and any mixing of its elements on one kind of site, as in a solid solution, would usually lower the conductivity, and greatly if their masses differ widely.", "The conductivity is a mean over directions, for the perfect lattice as it is at 0 K, whether or not that survives to this temperature.", "The force constants were fitted to the forces in 84 randomly displaced supercells, with Born charges found by perturbation theory with r²SCAN.", "The strongest bonds set the cubic forces' share, which says little of a loosely held atom.", "The carriers' medians are weighted by the heat that each mode carries, and that of the free path needn't be the product of the other two. These medians follow whichever modes still carry the heat, so more scattering can raise them.", "Branches are counted from the lowest at each wavevector.", "The phonons' mesh has 3,375 wavevectors, and a listed mode's share of the heat is that of all its equivalent wavevectors together. The modes nearest Γ also stand for the longer waves that the mesh misses, so their shares, and those of the lowest frequencies, depend on the mesh. The four-phonon rates are sampled at random, so the lifetime and share of a mode that is scattered mostly that way can be far off.", "Tunnelling between branches is in the conductivity, and is left out of the shares of the heat and of the medians.", "Wavevectors q are in the reciprocal axes of the conventional cell.", "The values leave out spin–orbit coupling.", "The remaining notes are on the crystal's structure and ground state.", "A real form can lie above another if it is made at high pressure or temperature. DFT can also misrank two forms, as r²SCAN puts rutile above anatase, and hcp Co above bcc.", "With spin–orbit coupling a gap in r²SCAN is usually too narrow, so it needn't be nearer the real one than the gap without."], "caution": "The crystal's structure or ground state is in some doubt; see the notes after the results.", "structure": {"cell": {"a": 6.298}, "sites": [["Li", "4a", 0, 0, 0], ["Li", "4c", 0.25, 0.25, 0.25], ["Cu", "4b", 0.5, 0.5, 0.5], ["Sb", "4d", 0.75, 0.75, 0.75]], "relaxed_in": "r²SCAN", "starting_structure": "a calculated one from the Materials Project"}, "values": {"conductivity_W_per_m_K": 3.9, "isotopically_pure_conductivity_W_per_m_K": 3.9, "conductivity_in_100_nm_grains_W_per_m_K": 3.3, "frequency_below_which_heat_is_carried_in_100_nm_grains_cm-1": {"50%": 67, "90%": 100}, "percent_of_heat_by_the_lowest_three_branches_in_100_nm_grains": 94, "lattice_thermal_diffusivity_mm2_per_s": 1.6, "isochoric_heat_capacity_MJ_per_m3_K": 2.4, "heat_carriers": {"median_free_path_nm": 11, "median_speed_km_per_s": 2.2, "median_lifetime_ps": 5.6, "percent_of_heat_capacity_that_carries_half_the_heat": 3.9}, "frequency_below_which_heat_is_carried_cm-1": {"50%": 65, "90%": 98}, "percent_of_heat_by_frequency_cm-1": {"0 to 40": 21, "40 to 60": 21, "60 to 80": 35, "80 to 100": 15, "100 to 120": 5, "over 120": 4}, "percent_of_heat_by_branch": {"1": 37, "2": 32, "3": 26, "4": 2, "5": 1, "6": 1, "7 to 12": 2}, "modes_that_carry_the_most_heat": [{"branch": 3, "at": "q = (2/15, 0, 0)", "equivalent_wavevectors": 6, "frequency_cm-1": 27, "speed_km_per_s": 3.7, "lifetime_ps": 56, "percent_of_heat": 4.3}, {"branch": 3, "at": "q = (1/15, 1/15, 1/15)", "equivalent_wavevectors": 8, "frequency_cm-1": 31, "speed_km_per_s": 5.0, "lifetime_ps": 16, "percent_of_heat": 3.0}, {"branch": 1, "at": "q = (1/5, 1/15, 1/15)", "equivalent_wavevectors": 24, "frequency_cm-1": 28, "speed_km_per_s": 3.0, "lifetime_ps": 16, "percent_of_heat": 2.4}, {"branch": 3, "at": "q = (1/5, 1/15, 1/15)", "equivalent_wavevectors": 24, "frequency_cm-1": 52, "speed_km_per_s": 4.2, "lifetime_ps": 6.5, "percent_of_heat": 1.8}, {"branch": 1, "at": "q = (4/15, 2/15, 0)", "equivalent_wavevectors": 24, "frequency_cm-1": 33, "speed_km_per_s": 3.3, "lifetime_ps": 11, "percent_of_heat": 1.8}, {"branch": 1, "at": "q = (1/3, 1/5, 1/15)", "equivalent_wavevectors": 48, "frequency_cm-1": 39, "speed_km_per_s": 2.8, "lifetime_ps": 6.4, "percent_of_heat": 1.4}, {"branch": 1, "at": "q = (7/15, 1/5, 1/15)", "equivalent_wavevectors": 48, "frequency_cm-1": 57, "speed_km_per_s": 2.9, "lifetime_ps": 6.4, "percent_of_heat": 1.4}, {"branch": 3, "at": "q = (4/15, 2/15, 0)", "equivalent_wavevectors": 24, "frequency_cm-1": 66, "speed_km_per_s": 3.3, "lifetime_ps": 9.0, "percent_of_heat": 1.4}], "heat_capacity_weighted_anharmonic_linewidth_percent_of_frequency": 3.1, "that_linewidth_without_four_phonon_scattering_percent": 2.0, "cubic_forces_at_classical_thermal_displacements_percent_of_harmonic": 26, "four_phonon_percent_of_heat_carrying_phonons_scattering": 26, "tunnelling_percent_of_conductivity": 6}, "ground_state": {"method": "r²SCAN", "program": "dft", "energy_above_hull_meV_per_atom": 33, "magnetic_order": "none"}, "notes_on_the_results": {"notes": ["The conductivity would be 41% higher without four-phonon scattering, and 1% higher in the relaxation-time approximation.", "Our own correction for the longest sound waves, which phono3py's mesh samples poorly, gives 5% of the conductivity.", "The grains' walls are taken to scatter every phonon. The conductivity in grains includes 0.22 W/(m K) of tunnelling, which was calculated again with the walls' scattering added to the modes' widths.", "Tunnelling isn't calculated again for the mean values without four-phonon scattering and with one isotope of each element, but is held at 0.23 W/(m K).", "By the fitted force constants, the lowest optical mode at Γ is 126 cm⁻¹, with 66% of its kinetic energy on Cu and 32% on Sb; and the lowest mode of the waves that double the cell, at X, is 50 cm⁻¹, moving the atoms mostly across the wavevector, with 46% of its kinetic energy on Sb and 45% on Cu. A mode can be low because its atoms are heavy, so these shares needn't show which atom is held most loosely.", "A separate calculation of its harmonic spectrum, by frozen waves, found no imaginary mode at its own wavevectors.", "The remaining notes are on the crystal's structure and ground state.", "Another structure of this formula, one built by analogy with a form of Li₂CuAs, in space group P6_3/mmc, lies 7 meV per atom below the crystal.", "Without spin–orbit coupling, a narrow gap in r²SCAN of a compound of Sb, Te, Hg or Tl can be too wide as well as too narrow."]}, "run_times": {"this_property": ["Drawing of randomly displaced supercells: 1 s on 4 vCPUs (Intel Xeon).", "r²SCAN single point, 81 runs: from 10 s (16 atoms, 24 k-points) to 57 s (32 atoms, 24 k-points) on 4 vCPUs, summing to 26 min.", "r²SCAN single point, 7 runs (32 atoms, 18 k-points): 8 to 18 s each on 16 vCPUs (AMD EPYC), summing to 88 s.", "r²SCAN DFPT permittivity and Born charges with their ground state (4 atoms, 7×7×7 k-mesh, 10×10×10 k-mesh for the density and further k-points of its own for the field's response): 54 s on 4 vCPUs (AMD EPYC).", "phono3py and FourPhonon, phonon Boltzmann transport with three-phonon scattering and randomly sampled four-phonon processes, after a fit of force constants to given forces (4 atoms, 3,375 three-phonon q-points): 92 s on 16 vCPUs (AMD EPYC).", "Together these used 2.6 vCPU-hours."]}}